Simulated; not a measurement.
{"series": "Core levels of the products of the adsorption of SiMe3F on bare oxides", "what_changes": "the oxide", "about": "These values are gathered from the members' own records, and the series may have further members that aren't given here. A pair of members is compared in the methods that have both. The methods disagree on it if two put it in opposite orders, each by more than any stated margin, and it's otherwise too close to tell if one is within that margin. Signs are counted likewise. A percentage is null where the mean size is within the margin. Agreement between methods doesn't show that they're right.", "quantities": [{"quantity": "Si 2p3/2 binding energy from the clean face's vacuum level, in eV", "methods_and_checks": ["Plane-wave PAW DFT in VASP 6.6.1, as the difference of total energies with and without a core hole, corrected on a surface for the hole's periodic images. Each functional takes the same structure, which r²SCAN+rVV10 in our DFT code relaxed, mostly from a learned potential's proposal. Each element's binding energies are tied to one measured line, so the functionals' agreement on their size shows little, and it's their changes between members that test them. The runs have a frozen core, and on our test molecules r²SCAN's 2p shifts of Al, Si, P and S were on average 6 to 7% larger than all-electron PySCF's, by up to 0.6 eV, and some metals' were off by as large a share or more. A small shift whose initial- and final-state parts nearly cancel can be off by a larger one. A member with unlike atoms of an element gives the sort that its note names. Unless the quantity names an element, that atom can be of another element from one member to the next, as the one that binds comes first. Outside metals each face has its own zero, its vacuum level, so a change of binding energy between faces includes that of their potentials, and spectra wouldn't show it as it stands. Members can differ in their site and coverage, and their own records have the known errors."], "members": [{"member": "bare α-Al₂O₃(0001)", "note": "2p3/2 of Si in C2H6FSi, bonded to F and 2 C, and to O of the surface; its sort is unchecked against measurements", "r²SCAN": 107.67, "HSE06": 107.71, "PBEsol": 107.54}, {"member": "bare monoclinic ZrO₂(-111)", "note": "2p3/2 of Si in C3H9Si, bonded to 3 C, and to O of the surface; its sort is unchecked against measurements", "r²SCAN": 105.94, "HSE06": 105.99, "PBEsol": 105.89}, {"member": "bare monoclinic HfO₂(-111)", "note": "2p3/2 of Si in C3H9Si, bonded to 3 C, and to O of the surface; its sort is unchecked against measurements", "r²SCAN": 106.09, "HSE06": 106.12, "PBEsol": 106.04}], "agreement": {"margin": 0.1, "all methods": {"on_each_member's_sign": {"agree": 3, "disagree": 0}, "on_each_pair's_order": {"agree": 3, "disagree": 0}}, "HSE06 against r²SCAN": {"on_each_member's_sign": {"agree": 3, "disagree": 0}, "on_each_pair's_order": {"agree": 3, "disagree": 0}, "mean_difference": 0.04, "mean_absolute_difference_as_percent_of_the_mean_size": 0.0, "mean_absolute_difference_in_changes_between_members_as_percent_of_their_mean_size": 1.2}, "PBEsol against r²SCAN": {"on_each_member's_sign": {"agree": 3, "disagree": 0}, "on_each_pair's_order": {"agree": 3, "disagree": 0}, "mean_difference": -0.0767, "mean_absolute_difference_as_percent_of_the_mean_size": 0.1, "mean_absolute_difference_in_changes_between_members_as_percent_of_their_mean_size": 4.6}}}, {"quantity": "shift from free SiMe3F's Si bonded to F and 3 C, in eV", "methods_and_checks": ["Plane-wave PAW DFT in VASP 6.6.1, as the difference of total energies with and without a core hole, corrected on a surface for the hole's periodic images. Each functional takes the same structure, which r²SCAN+rVV10 in our DFT code relaxed, mostly from a learned potential's proposal. Each element's binding energies are tied to one measured line, so the functionals' agreement on their size shows little, and it's their changes between members that test them. The runs have a frozen core, and on our test molecules r²SCAN's 2p shifts of Al, Si, P and S were on average 6 to 7% larger than all-electron PySCF's, by up to 0.6 eV, and some metals' were off by as large a share or more. A small shift whose initial- and final-state parts nearly cancel can be off by a larger one. A member with unlike atoms of an element gives the sort that its note names. Unless the quantity names an element, that atom can be of another element from one member to the next, as the one that binds comes first. Outside metals each face has its own zero, its vacuum level, so a change of binding energy between faces includes that of their potentials, and spectra wouldn't show it as it stands. Members can differ in their site and coverage, and their own records have the known errors."], "members": [{"member": "bare α-Al₂O₃(0001)", "note": "2p3/2 of Si in C2H6FSi, bonded to F and 2 C, and to O of the surface; counted from free SiMe3F's Si bonded to F and 3 C; its sort is unchecked against measurements", "r²SCAN": 0.62, "HSE06": 0.63, "PBEsol": 0.53}, {"member": "bare monoclinic ZrO₂(-111)", "note": "2p3/2 of Si in C3H9Si, bonded to 3 C, and to O of the surface; counted from free SiMe3F's Si bonded to F and 3 C; its sort is unchecked against measurements", "r²SCAN": -1.11, "HSE06": -1.1, "PBEsol": -1.12}, {"member": "bare monoclinic HfO₂(-111)", "note": "2p3/2 of Si in C3H9Si, bonded to 3 C, and to O of the surface; counted from free SiMe3F's Si bonded to F and 3 C; its sort is unchecked against measurements", "r²SCAN": -0.96, "HSE06": -0.96, "PBEsol": -0.98}], "agreement": {"margin": 0.1, "all methods": {"on_each_member's_sign": {"agree": 3, "disagree": 0}, "on_each_pair's_order": {"agree": 3, "disagree": 0}}, "HSE06 against r²SCAN": {"on_each_member's_sign": {"agree": 3, "disagree": 0}, "on_each_pair's_order": {"agree": 3, "disagree": 0}, "mean_difference": 0.00667, "mean_absolute_difference_as_percent_of_the_mean_size": 0.7, "mean_absolute_difference_in_changes_between_members_as_percent_of_their_mean_size": 0.6}, "PBEsol against r²SCAN": {"on_each_member's_sign": {"agree": 3, "disagree": 0}, "on_each_pair's_order": {"agree": 3, "disagree": 0}, "mean_difference": -0.04, "mean_absolute_difference_as_percent_of_the_mean_size": 4.5, "mean_absolute_difference_in_changes_between_members_as_percent_of_their_mean_size": 4.6}}}, {"quantity": "F 1s binding energy from the clean face's vacuum level, in eV", "methods_and_checks": ["Plane-wave PAW DFT in VASP 6.6.1, as the difference of total energies with and without a core hole, corrected on a surface for the hole's periodic images. Each functional takes the same structure, which r²SCAN+rVV10 in our DFT code relaxed, mostly from a learned potential's proposal. Each element's binding energies are tied to one measured line, so the functionals' agreement on their size shows little, and it's their changes between members that test them. The runs have a frozen core, and on our test molecules r²SCAN's 2p shifts of Al, Si, P and S were on average 6 to 7% larger than all-electron PySCF's, by up to 0.6 eV, and some metals' were off by as large a share or more. A small shift whose initial- and final-state parts nearly cancel can be off by a larger one. A member with unlike atoms of an element gives the sort that its note names. Unless the quantity names an element, that atom can be of another element from one member to the next, as the one that binds comes first. Outside metals each face has its own zero, its vacuum level, so a change of binding energy between faces includes that of their potentials, and spectra wouldn't show it as it stands. Members can differ in their site and coverage, and their own records have the known errors."], "members": [{"member": "bare α-Al₂O₃(0001)", "note": "1s of F in C2H6FSi, bonded to Si, and to Al of the surface; its sort is unchecked against measurements", "r²SCAN": 692.79, "HSE06": 692.67, "PBEsol": 692.68}, {"member": "bare monoclinic ZrO₂(-111)", "note": "1s of F, bonded to Zr of the surface; its sort is unchecked against measurements", "r²SCAN": 689.0, "HSE06": 688.92, "PBEsol": 689.02}, {"member": "bare monoclinic HfO₂(-111)", "note": "1s of F, bonded to Hf of the surface; its sort is unchecked against measurements", "r²SCAN": 689.18, "HSE06": 689.08, "PBEsol": 689.2}], "agreement": {"margin": 0.1, "all methods": {"on_each_member's_sign": {"agree": 3, "disagree": 0}, "on_each_pair's_order": {"agree": 3, "disagree": 0}}, "HSE06 against r²SCAN": {"on_each_member's_sign": {"agree": 3, "disagree": 0}, "on_each_pair's_order": {"agree": 3, "disagree": 0}, "mean_difference": -0.1, "mean_absolute_difference_as_percent_of_the_mean_size": 0.0, "mean_absolute_difference_in_changes_between_members_as_percent_of_their_mean_size": 1.1}, "PBEsol against r²SCAN": {"on_each_member's_sign": {"agree": 3, "disagree": 0}, "on_each_pair's_order": {"agree": 3, "disagree": 0}, "mean_difference": -0.0233, "mean_absolute_difference_as_percent_of_the_mean_size": 0.0, "mean_absolute_difference_in_changes_between_members_as_percent_of_their_mean_size": 3.4}}}, {"quantity": "shift from free SiMe3F's F bonded to Si, in eV", "methods_and_checks": ["Plane-wave PAW DFT in VASP 6.6.1, as the difference of total energies with and without a core hole, corrected on a surface for the hole's periodic images. Each functional takes the same structure, which r²SCAN+rVV10 in our DFT code relaxed, mostly from a learned potential's proposal. Each element's binding energies are tied to one measured line, so the functionals' agreement on their size shows little, and it's their changes between members that test them. The runs have a frozen core, and on our test molecules r²SCAN's 2p shifts of Al, Si, P and S were on average 6 to 7% larger than all-electron PySCF's, by up to 0.6 eV, and some metals' were off by as large a share or more. A small shift whose initial- and final-state parts nearly cancel can be off by a larger one. A member with unlike atoms of an element gives the sort that its note names. Unless the quantity names an element, that atom can be of another element from one member to the next, as the one that binds comes first. Outside metals each face has its own zero, its vacuum level, so a change of binding energy between faces includes that of their potentials, and spectra wouldn't show it as it stands. Members can differ in their site and coverage, and their own records have the known errors."], "members": [{"member": "bare α-Al₂O₃(0001)", "note": "1s of F in C2H6FSi, bonded to Si, and to Al of the surface; counted from free SiMe3F's F bonded to Si; its sort is unchecked against measurements", "r²SCAN": 0.92, "HSE06": 0.89, "PBEsol": 0.84}, {"member": "bare monoclinic ZrO₂(-111)", "note": "1s of F, bonded to Zr of the surface; counted from free SiMe3F's F bonded to Si; its sort is unchecked against measurements", "r²SCAN": -2.86, "HSE06": -2.86, "PBEsol": -2.83}, {"member": "bare monoclinic HfO₂(-111)", "note": "1s of F, bonded to Hf of the surface; counted from free SiMe3F's F bonded to Si; its sort is unchecked against measurements", "r²SCAN": -2.68, "HSE06": -2.7, "PBEsol": -2.64}], "agreement": {"margin": 0.1, "all methods": {"on_each_member's_sign": {"agree": 3, "disagree": 0}, "on_each_pair's_order": {"agree": 3, "disagree": 0}}, "HSE06 against r²SCAN": {"on_each_member's_sign": {"agree": 3, "disagree": 0}, "on_each_pair's_order": {"agree": 3, "disagree": 0}, "mean_difference": -0.0167, "mean_absolute_difference_as_percent_of_the_mean_size": 0.8, "mean_absolute_difference_in_changes_between_members_as_percent_of_their_mean_size": 0.8}, "PBEsol against r²SCAN": {"on_each_member's_sign": {"agree": 3, "disagree": 0}, "on_each_pair's_order": {"agree": 3, "disagree": 0}, "mean_difference": -0.00333, "mean_absolute_difference_as_percent_of_the_mean_size": 2.3, "mean_absolute_difference_in_changes_between_members_as_percent_of_their_mean_size": 3.2}}}, {"quantity": "C 1s binding energy from the clean face's vacuum level, in eV", "methods_and_checks": ["Plane-wave PAW DFT in VASP 6.6.1, as the difference of total energies with and without a core hole, corrected on a surface for the hole's periodic images. Each functional takes the same structure, which r²SCAN+rVV10 in our DFT code relaxed, mostly from a learned potential's proposal. Each element's binding energies are tied to one measured line, so the functionals' agreement on their size shows little, and it's their changes between members that test them. The runs have a frozen core, and on our test molecules r²SCAN's 2p shifts of Al, Si, P and S were on average 6 to 7% larger than all-electron PySCF's, by up to 0.6 eV, and some metals' were off by as large a share or more. A small shift whose initial- and final-state parts nearly cancel can be off by a larger one. A member with unlike atoms of an element gives the sort that its note names. Unless the quantity names an element, that atom can be of another element from one member to the next, as the one that binds comes first. Outside metals each face has its own zero, its vacuum level, so a change of binding energy between faces includes that of their potentials, and spectra wouldn't show it as it stands. Members can differ in their site and coverage, and their own records have the known errors."], "members": [{"member": "bare α-Al₂O₃(0001)", "note": "1s of C in CH3, bonded to 3 H, and to Al of the surface; its sort is unchecked against measurements", "r²SCAN": 288.21, "HSE06": 288.24, "PBEsol": 288.34}, {"member": "bare monoclinic ZrO₂(-111)", "note": "1s of C in C3H9Si, bonded to 3 H and Si; its sort is unchecked against measurements", "r²SCAN": 289.19, "HSE06": 289.24, "PBEsol": 289.2}, {"member": "bare monoclinic HfO₂(-111)", "note": "1s of C in C3H9Si, bonded to 3 H and Si; its sort is unchecked against measurements", "r²SCAN": 289.28, "HSE06": 289.32, "PBEsol": 289.29}], "agreement": {"margin": 0.1, "all methods": {"on_each_member's_sign": {"agree": 3, "disagree": 0}, "on_each_pair's_order": {"agree": 2, "disagree": 0, "too_close_to_tell": 1}}, "HSE06 against r²SCAN": {"on_each_member's_sign": {"agree": 3, "disagree": 0}, "on_each_pair's_order": {"agree": 2, "disagree": 0, "too_close_to_tell": 1}, "mean_difference": 0.04, "mean_absolute_difference_as_percent_of_the_mean_size": 0.0, "mean_absolute_difference_in_changes_between_members_as_percent_of_their_mean_size": 1.9}, "PBEsol against r²SCAN": {"on_each_member's_sign": {"agree": 3, "disagree": 0}, "on_each_pair's_order": {"agree": 2, "disagree": 0, "too_close_to_tell": 1}, "mean_difference": 0.05, "mean_absolute_difference_as_percent_of_the_mean_size": 0.0, "mean_absolute_difference_in_changes_between_members_as_percent_of_their_mean_size": 11.2}}}, {"quantity": "shift from free SiMe3F's C bonded to 3 H and Si, in eV", "methods_and_checks": ["Plane-wave PAW DFT in VASP 6.6.1, as the difference of total energies with and without a core hole, corrected on a surface for the hole's periodic images. Each functional takes the same structure, which r²SCAN+rVV10 in our DFT code relaxed, mostly from a learned potential's proposal. Each element's binding energies are tied to one measured line, so the functionals' agreement on their size shows little, and it's their changes between members that test them. The runs have a frozen core, and on our test molecules r²SCAN's 2p shifts of Al, Si, P and S were on average 6 to 7% larger than all-electron PySCF's, by up to 0.6 eV, and some metals' were off by as large a share or more. A small shift whose initial- and final-state parts nearly cancel can be off by a larger one. A member with unlike atoms of an element gives the sort that its note names. Unless the quantity names an element, that atom can be of another element from one member to the next, as the one that binds comes first. Outside metals each face has its own zero, its vacuum level, so a change of binding energy between faces includes that of their potentials, and spectra wouldn't show it as it stands. Members can differ in their site and coverage, and their own records have the known errors."], "members": [{"member": "bare α-Al₂O₃(0001)", "note": "1s of C in CH3, bonded to 3 H, and to Al of the surface; counted from free SiMe3F's C bonded to 3 H and Si; its sort is unchecked against measurements", "r²SCAN": -1.92, "HSE06": -1.92, "PBEsol": -1.85}, {"member": "bare monoclinic ZrO₂(-111)", "note": "1s of C in C3H9Si, bonded to 3 H and Si; counted from free SiMe3F's C bonded to 3 H and Si; its sort is unchecked against measurements", "r²SCAN": -0.94, "HSE06": -0.92, "PBEsol": -0.98}, {"member": "bare monoclinic HfO₂(-111)", "note": "1s of C in C3H9Si, bonded to 3 H and Si; counted from free SiMe3F's C bonded to 3 H and Si; its sort is unchecked against measurements", "r²SCAN": -0.85, "HSE06": -0.84, "PBEsol": -0.89}], "agreement": {"margin": 0.1, "all methods": {"on_each_member's_sign": {"agree": 3, "disagree": 0}, "on_each_pair's_order": {"agree": 2, "disagree": 0, "too_close_to_tell": 1}}, "HSE06 against r²SCAN": {"on_each_member's_sign": {"agree": 3, "disagree": 0}, "on_each_pair's_order": {"agree": 2, "disagree": 0, "too_close_to_tell": 1}, "mean_difference": 0.01, "mean_absolute_difference_as_percent_of_the_mean_size": 0.8, "mean_absolute_difference_in_changes_between_members_as_percent_of_their_mean_size": 1.9}, "PBEsol against r²SCAN": {"on_each_member's_sign": {"agree": 3, "disagree": 0}, "on_each_pair's_order": {"agree": 2, "disagree": 0, "too_close_to_tell": 1}, "mean_difference": -0.00333, "mean_absolute_difference_as_percent_of_the_mean_size": 4.0, "mean_absolute_difference_in_changes_between_members_as_percent_of_their_mean_size": 10.3}}}, {"quantity": "shift from the substrate's own line, of a surface atom that the species has changed, in eV", "methods_and_checks": ["Plane-wave PAW DFT in VASP 6.6.1, as the difference of total energies with and without a core hole, corrected on a surface for the hole's periodic images. Each functional takes the same structure, which r²SCAN+rVV10 in our DFT code relaxed, mostly from a learned potential's proposal. Each element's binding energies are tied to one measured line, so the functionals' agreement on their size shows little, and it's their changes between members that test them. The runs have a frozen core, and on our test molecules r²SCAN's 2p shifts of Al, Si, P and S were on average 6 to 7% larger than all-electron PySCF's, by up to 0.6 eV, and some metals' were off by as large a share or more. A small shift whose initial- and final-state parts nearly cancel can be off by a larger one. A member with unlike atoms of an element gives the sort that its note names. Unless the quantity names an element, that atom can be of another element from one member to the next, as the one that binds comes first. Outside metals each face has its own zero, its vacuum level, so a change of binding energy between faces includes that of their potentials, and spectra wouldn't show it as it stands. Members can differ in their site and coverage, and their own records have the known errors."], "members": [{"member": "bare α-Al₂O₃(0001)", "note": "1s of surface O bonded to 2 Al, and to Si of the species; its sort is unchecked against measurements", "r²SCAN": 1.54, "HSE06": 1.56, "PBEsol": 1.44}, {"member": "bare monoclinic ZrO₂(-111)", "note": "3d5/2 of surface Zr bonded to 6 O, and to F of the species; its sort is unchecked against measurements", "r²SCAN": 0.12, "HSE06": 0.13, "PBEsol": 0.11}, {"member": "bare monoclinic HfO₂(-111)", "note": "4f7/2 of surface Hf bonded to 6 O, and to F of the species; its sort is unchecked against measurements", "r²SCAN": 0.09, "HSE06": 0.1, "PBEsol": 0.08}], "agreement": {"margin": 0.1, "all methods": {"on_each_member's_sign": {"agree": 2, "disagree": 0, "too_close_to_tell": 1}, "on_each_pair's_order": {"agree": 2, "disagree": 0, "too_close_to_tell": 1}}, "HSE06 against r²SCAN": {"on_each_member's_sign": {"agree": 2, "disagree": 0, "too_close_to_tell": 1}, "on_each_pair's_order": {"agree": 2, "disagree": 0, "too_close_to_tell": 1}, "mean_difference": 0.0133, "mean_absolute_difference_as_percent_of_the_mean_size": 2.3, "mean_absolute_difference_in_changes_between_members_as_percent_of_their_mean_size": 0.7}, "PBEsol against r²SCAN": {"on_each_member's_sign": {"agree": 2, "disagree": 0, "too_close_to_tell": 1}, "on_each_pair's_order": {"agree": 2, "disagree": 0, "too_close_to_tell": 1}, "mean_difference": -0.04, "mean_absolute_difference_as_percent_of_the_mean_size": 6.9, "mean_absolute_difference_in_changes_between_members_as_percent_of_their_mean_size": 6.2}}}]}